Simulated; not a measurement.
{"formula": "Ta2Co2InSb", "space_group": "I-42d", "property": "band gap", "method": {"name": "HSE06, without phonons or spin–orbit coupling, but for the values that name the coupling", "program": "dft", "known_error": "In our tests on eight compounds of Cr, Fe, Co or Ni without moments, HSE06's gap was always wider than the measured one, by 0.5 to 2.3 eV, about as much as it lay above plain r²SCAN's."}, "notes": ["The change that spin–orbit coupling makes to the gap is from HSE06 made self-consistent with it.", "The remaining notes are on the crystal's structure and ground state.", "r²SCAN puts the magnetic metals Cr, Fe and Co too low in energy beside many of their compounds, so one that has been made can seem unstable, most of all where that element is among its competing phases."], "structure": {"cell": {"a": 5.913, "c": 11.835}, "sites": [["Ta", "8c", 0, 0, 0.2469], ["Co", "8d", 0.2622, 0.25, 0.125], ["In", "4a", 0, 0, 0], ["Sb", "4b", 0, 0, 0.5]], "relaxed_in": "r²SCAN", "starting_structure": "a calculated one from the Open Quantum Materials Database"}, "values": {"band_gap_eV": 1.18, "gap_type": "direct", "valence_top_at": "Γ", "conduction_bottom_at": "Γ", "least_direct_gap_eV": 1.18, "band_gap_with_spin_orbit_eV": 1.11, "least_direct_gap_with_spin_orbit_eV": 1.11}, "ground_state": {"method": "r²SCAN", "program": "dft", "energy_above_hull_meV_per_atom": 17, "band_gap_eV": 1.0, "band_gap_with_spin_orbit_eV": 0.94, "magnetic_order": "none"}, "run_times": {"this_property": ["HSE06 single point with band energies (12 atoms, 75 k-points, bands at 5 k-points): 67 s on 16 vCPUs (AMD EPYC).", "HSE06 single point (12 atoms, 16 k-points): 12 s on 16 vCPUs (AMD EPYC).", "HSE06+SOC single point (12 atoms, 16 k-points): 78 s on 16 vCPUs (AMD EPYC).", "Together these used 42 vCPU-minutes."]}}